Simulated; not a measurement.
{"formula": "Cs2KAu3Bi2", "space_group": "R-3m", "property": "band gap", "method": {"name": "HSE06, without phonons or spin–orbit coupling, but for the values that name the coupling", "program": "dft", "known_error": "In our tests on 56 compounds of Tl, Pb or Bi, HSE06 without spin–orbit coupling missed the measured gap by 0.5 eV on average, and was usually too wide."}, "notes": ["HSE06's band edges were sought on its k-mesh, at points where the ground state's bands lie at or near their edges, and where its own levels pointed to a narrower gap. So a place that symmetry doesn't fix is usually taken from those bands, and is only rough.", "The change that spin–orbit coupling makes to the gap is from HSE06 made self-consistent with it.", "In our tests on 16 gaps under 4 eV, HSE06 with the coupling was 0.2 eV narrower than measured on average, and it can be 1 eV narrower in an ionic crystal.", "Coordinates of k are in the reciprocal axes of the conventional cell."], "structure": {"cell": {"a": 6.628, "c": 22.49}, "sites": [["Cs", "6c", 0, 0, 0.4196], ["K", "3a", 0, 0, 0], ["Au", "9d", 0.5, 0, 0.5], ["Bi", "6c", 0, 0, 0.2545]], "relaxed_in": "r²SCAN+rVV10", "starting_structure": "a calculated one from the Open Quantum Materials Database"}, "values": {"band_gap_eV": 1.5, "gap_type": "indirect", "valence_top_at": "near k = (0.22, 0.39, 1)", "conduction_bottom_at": "zone-boundary point k = (0, 0, 1.5)", "least_direct_gap_eV": 1.86, "least_direct_gap_at": "zone-boundary point k = (0, 0.5, 1)", "band_gap_with_spin_orbit_eV": 1.29, "least_direct_gap_with_spin_orbit_eV": 1.75}, "ground_state": {"method": "r²SCAN+rVV10", "program": "dft", "energy_above_hull_meV_per_atom": 58, "band_gap_eV": 1.26, "band_gap_with_spin_orbit_eV": 1.07, "magnetic_order": "none"}, "run_times": {"this_property": ["HSE06 single point with band energies, 2 runs (8 atoms, bands at 2 k-points): 24 s (16 k-points) and 34 s (4×4×4 k-mesh) on 16 vCPUs (Intel Xeon).", "HSE06+SOC single point with band energies (8 atoms, 16 k-points, bands at 2 k-points): 2.1 min on 16 vCPUs (Intel Xeon).", "Together these used 49 vCPU-minutes."]}}